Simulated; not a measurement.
{"formula": "Ga7S10", "space_group": "R32", "property": "refractive index and optical absorption", "method": {"name": "r²SCAN by independent particles, moved to HSE06's gap, without excitons, local fields, phonons or spin–orbit coupling", "program": "dft", "known_error": "In our tests on 54 crystals with direct gaps over 1.2 eV, it missed the refractive index measured below the gap by 3% on average, while Abbe numbers were about a quarter too high, and absorption near the edge was often only half the measured."}, "notes": ["The onsets share the error of HSE06's gap. In our tests on 150 semiconductors to which it gave 1 to 4 eV, HSE06 missed the measured gap by 0.3 eV on average, and was up to about 1 eV too narrow in ionic ones.", "Coordinates of k are in the reciprocal axes of the conventional cell.", "The remaining notes are on the crystal's structure and ground state.", "The gap in r²SCAN is typically 20 to 30% too narrow, by our tests."], "structure": {"cell": {"a": 12.852, "c": 16.15}, "sites": [["Ga", "6c", 0, 0, 0.0759], ["Ga", "18f", 0.0073, 0.4177, 0.7498], ["Ga", "18f", 0.0781, 0.1937, 0.2732], ["S", "6c", 0, 0, 0.3257], ["S", "9d", 0.5796, 0, 0], ["S", "9e", 0.1835, 0, 0.5], ["S", "18f", 0.0322, 0.4632, 0.3889], ["S", "18f", 0.0638, 0.8754, 0.1338]], "relaxed_in": "r²SCAN", "starting_structure": "a guess, made by putting other elements into another crystal's structure, and relaxing or resizing it with learned potentials"}, "values": {"refractive_index_at_long_wavelengths": 2.3, "electronic_permittivity": 5.31, "refractive_index_at_589_nm": 2.4, "refractive_index_at_589_nm_by_polarisation": {"across c": 2.39, "along c": 2.42}, "birefringence_at_long_wavelengths": 0.021, "birefringence_at_589_nm": 0.03, "abbe_number": 18, "onset_of_direct_absorption_at_1_per_μm_eV": 3.51, "onset_above_band_gap_eV": 0.12, "onset_of_direct_absorption_at_10_per_μm_eV": 4.25, "direct_absorption_at_589_nm_per_μm": 0, "efficiency_of_an_ideal_solar_cell_0.5_μm_thick_by_direct_absorption_percent": 1.2}, "ground_state": {"method": "r²SCAN", "program": "dft", "energy_above_hull_meV_per_atom": 5, "magnetic_order": "none"}, "notes_on_the_results": {"notes": ["Every transition is moved up by 0.70 eV, which makes the least direct gap 3.41 eV, as in HSE06. That is also its band gap, to within 0.02 eV.", "The transition across r²SCAN's least direct gap, at a point near k = (0.04, 0, 0.83), is forbidden or nearly so: its Kane energy 2|p|²/m is under 0.01 eV. The first transition at that point whose mean Kane energy is 1 eV or more lies 0.61 eV higher.", "Some polarisation reaches 1 per μm at 3.48 eV, and at 3.58 eV all of them do, a spread of 0.11 eV. By axis, it is first reached at 3.58 eV across c and 3.48 eV along c.", "Up to 10 eV, the mean ε₂, smoothed, has a peak of 9.7 at 6.5 eV."]}, "run_times": {"this_property": ["HSE06 single point with band energies (34 atoms, 3×3×3 k-mesh, bands at 4 k-points): 98 s on 32 vCPUs (AMD EPYC).", "r²SCAN single point with independent-particle optics (34 atoms, 3×3×3 k-mesh, 143 empty bands): 9.4 min on 16 vCPUs (AMD EPYC).", "r²SCAN single point with independent-particle optics (34 atoms, 3×3×3 k-mesh, 1 k-point for the optics, 65 empty bands): 59 s on 4 vCPUs (AMD EPYC).", "Together these used 3.5 vCPU-hours."]}}